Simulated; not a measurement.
{"formula": "KAgHfS3", "space_group": "P2_1/m", "property": "effective masses", "method": {"name": "r²SCAN without spin–orbit coupling or phonons, as the bare bands' conductivity masses, averaged over each edge's carriers at 300 K", "program": "The DFT code and BoltzTraP2 26.3.1", "known_error": "In our tests against HSE06 with spin–orbit coupling, r²SCAN's mean masses were 8% off for the electrons of 12 semiconductors and 13% off for the holes of nine, which were mostly too light."}, "notes": ["A carrier's mass is the harmonic mean over directions.", "The distance to the next band is the least at one k-point, among the states within 0.1 eV of the edge.", "Coordinates of k are in the reciprocal axes of the conventional cell.", "The remaining notes are on the crystal's structure and ground state.", "r²SCAN puts Cu's and Ag's filled d levels too high, so such a compound's gap is typically 0.6 to 1.1 eV too narrow, and can close."], "structure": {"cell": {"a": 8.317, "b": 3.823, "c": 9.355, "beta": 108.72}, "sites": [["K", "2e", 0.2656, 0.25, 0.2324], ["Ag", "2e", 0.4294, 0.25, 0.8927], ["Hf", "2e", 0.8179, 0.25, 0.3441], ["S", "2e", 0.3735, 0.25, 0.6168], ["S", "2e", 0.7602, 0.25, 0.0647], ["S", "2e", 0.9634, 0.25, 0.6379]], "relaxed_in": "r²SCAN", "starting_structure": "a calculated one, made by putting other elements into a structure from the Materials Project or the Crystallography Open Database and relaxing it with the learned potential PET-OMat"}, "values": {"electron_mass_mₑ": 0.88, "electron_masses_by_direction_mₑ": {"along b": 0.39, "at 7° from a": 1.4, "at 7° from the normal to the ab plane": 8.7}, "electron_density_of_states_mass_mₑ": 1.4, "effective_density_of_conduction_states_at_300_K_per_cm3": 4.3e+19, "conduction_bottom_at": "zone-boundary point k = (0, 0, 0.5)", "distance_to_the_next_conduction_band_eV": 0.3, "hole_mass_mₑ": 1.1, "hole_masses_by_direction_mₑ": {"along b": 0.48, "along [101]": 1.5, "at 6° from [10−1]": 46}, "hole_density_of_states_mass_mₑ": 2.1, "effective_density_of_valence_states_at_300_K_per_cm3": 7.4e+19, "valence_top_at": "Γ", "distance_to_the_next_valence_band_eV": 0.37}, "ground_state": {"method": "r²SCAN", "program": "dft", "energy_above_hull_meV_per_atom": 8, "magnetic_order": "none"}, "run_times": {"this_property": ["r²SCAN single point with band energies (12 atoms, 36 k-points, bands at 55 k-points): 23 s on 4 vCPUs (AMD EPYC).", "r²SCAN single point with band energies, 5 runs (12 atoms, 36 k-points): from 9 s (bands at 142 k-points) to 18 s (bands at 320 k-points) on 16 vCPUs (AMD EPYC), summing to 65 s.", "BoltzTraP2, band interpolation and Boltzmann transport (12 atoms, 4 bands, 680 irreducible k-points): 32 s on 4 vCPUs (AMD EPYC).", "Together these used 21 vCPU-minutes."]}}